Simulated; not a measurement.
{"formula": "InPu2Cl6", "space_group": "P-31m", "property": "relaxed structure and formation energy", "method": {"name": "r²SCAN+rVV10", "program": "dft", "known_error": "On compounds of Pa to Cm in our tests, with or without rVV10, it missed over 50 measured formation enthalpies by 0.07 to 0.08 eV per atom and 147 volumes by 2.2% on average."}, "notes": ["A learned potential took the relaxation's first steps, and DFT finished it. No distortion of lower symmetry was looked for, except any that an order of spins or orbitals brings, so the crystal may be unstable against one.", "The values with spin–orbit coupling rest on a further run, with no atom moved and the spins started along c. All the others leave it out. With Pa to Cm we haven't tested the coupling's effect on the formation energy against measurement, and it can differ much between functionals and between programs.", "The hull is built from a list of measured and predicted phases of these elements, in the same method. Most of those were relaxed by a learned potential and then loosely by DFT, which in a few left the potential's cell as it was.", "In our tests the cohesive energies of Th to Cm missed by up to 1 eV per atom.", "The density takes Pu's mass number as 244.", "The formation energy is relative to fcc In, distorted δ-Pu (not its usual form, antiferromagnetic in r²SCAN+rVV10, unlike the real metal) and Cl₂ molecules.", "Our list of phases has no other structure of this formula, so none was compared.", "A partly filled 5f shell has several states in r²SCAN, and a calculation can end in one that is up to 0.1 eV per atom above the lowest, with another gap and another ranking of the magnetic orders.", "The moments on plutonium are the spins alone, without the orbital moment, which opposes the spin and is usually as large or larger. The real moments on plutonium, and their order, may be quite different, or they may vanish. With five 5f electrons plutonium's real moment is about 1 μB at most, and with six it is zero, so a larger spin here doesn't mean a larger real moment.", "Plutonium has no stable isotope, so this crystal is radioactive.", "r²SCAN+rVV10 can choose the wrong magnetic order, or give one to a crystal that really has none."], "caution": "Some of these results are doubtful; see the notes after them.", "values": {"formation_energy_eV_per_atom": -2.082, "energy_above_hull_meV_per_atom": 153, "cohesive_energy_eV_per_atom": 4.07, "band_gap_eV": 0.29, "gap_is_direct": true, "least_direct_gap_eV": 0.29, "density_g_per_cm3": 4.62, "volume_Å3_per_atom": 32.6, "magnetic_order": "ferromagnetic", "kind_of_order_is_decided_in_this_method": false, "net_moment_μB_per_formula_unit": 11.0, "formation_energy_with_spin_orbit_eV_per_atom": -2.033, "band_gap_with_spin_orbit_eV": 0.28, "dimensions_of_bonding": 3, "is_polar": false, "nearest_neighbours_Å": {"Pu–Cl": 2.79, "In–Cl": 3.14}, "neighbours": {"In": "6 Cl at 3.14 Å [InCl₆ octahedron, angles 84 to 96°]", "Pu": "6 Cl at 2.79 Å [PuCl₆ octahedron, angles 82 to 95°]", "Cl": "2 Pu at 2.79 Å (98° apart) and 1 In at 3.14 Å"}, "lowest_mixture_of_other_formulas": [{"formula": "PuCl3", "space_group": "P6_3/m", "share_of_atoms": 0.889, "formation_energy_eV_per_atom": -2.514, "structure_is_from": "the Materials Project"}, {"formula": "In", "share_of_atoms": 0.111}], "energy_above_that_mixture_meV_per_atom": 153}, "structure": {"cell": {"a": 7.297, "c": 6.361}, "sites": [["In", "1a", 0, 0, 0], ["Pu", "2d", "1/3", "2/3", 0.5], ["Cl", "6k", 0.3684, 0, 0.2563]], "relaxed_in": "r²SCAN+rVV10", "before_relaxation": {"source": "a calculated one from the Alexandria database", "space_group": "P-31m", "cell": {"a": 7.26, "c": 6.827}, "sites": [["In", "1a", 0, 0, 0], ["Pu", "2d", "1/3", "2/3", 0.5], ["Cl", "6k", 0.3685, 0, 0.2716]]}}, "notes_on_the_results": {"notes": ["Through its 6 Cl, In shares corners with 12 Pu. Through its 6 Cl, Pu shares edges with 3 Pu, and corners with 6 In.", "The magnetic order is undecided, since an order that lay near or below parallel spins in rougher runs has no final run on this structure.", "A distortion to a lower symmetry strains the crystal by up to 2.6% and shifts atoms by up to 0.07 Å, which is averaged out in the structure that is given. Before that averaging, Pu has 6 Cl (4 at 2.78 and 2 at 2.80 Å).", "The band gap is direct, at M. Both edges of the gap belong to the majority spin. The conduction bands are as low at L, to within 0.01 eV. r²SCAN puts the filled 5f levels of plutonium too high and the empty ones too low, so the real gap may be much wider than r²SCAN's, as it was by 1.5 to 2 eV in our tests of three dioxides.", "Spin–orbit coupling changes the gap by at most a third, and on average narrows the direct gaps by under a third of the least one, so the bands are taken not to be inverted by it."]}, "run_times": {"relaxation_and_ground_state": ["The learned potential PET-OMat, first guess at the structure, which DFT may not use (9 atoms): 10 s on 4 vCPUs (AMD EPYC).", "r²SCAN+rVV10 single point, 12 runs (9 atoms, spin-polarised): from 20 s (96 k-points, light settings) to 2.7 min (4×4×4 k-mesh, light settings) on 4 vCPUs, summing to 18 min.", "r²SCAN+rVV10 single point, 13 runs (spin-polarised): from 18 s (18 atoms, 48 k-points, light settings) to 1.9 min (18 atoms, 40 k-points, light settings) on 16 vCPUs (Intel Xeon), summing to 12 min.", "r²SCAN+rVV10 relaxation, 10 runs (spin-polarised): from 62 s (9 atoms, 392 k-points, 2 steps) to 18 min (18 atoms, 64 k-points, 13 steps) on 16 vCPUs (Intel Xeon), summing to 74 min.", "r²SCAN+rVV10 single point with band energies, 3 runs (9 atoms, spin-polarised): from 37 s (48 k-points, bands at 14 k-points) to 84 s (120 k-points, bands at 127 k-points) on 16 vCPUs (Intel Xeon), summing to 2.9 min.", "r²SCAN+rVV10+SOC single point with band energies, 2 runs (9 atoms, 48 k-points): 3.1 min (bands at 14 k-points) and 9.8 min (with a search for the band edges over many further k-points) on 16 vCPUs (Intel Xeon).", "Together these used 28 vCPU-hours."]}}